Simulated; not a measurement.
{"fragment": "Cl", "formula": "Cl", "covered_by": "F*, 21 in the cell, or 15.4 a nm²", "face": "C54-TiSi₂(111)", "about": "Part of a network of reactions for the thermal atomic layer deposition of TiSi2 on itself. The slab was cut from the crystal at rev-vdW-DF2's lattice (a = 4.805, b = 8.267, c = 8.541 Å), and is 6.9 Å thick, with its lowest 42% of atoms held and Si outermost. In rev-vdW-DF2 it had the lowest surface energy of 26 endings of 9 low-index faces that aren't polar, each in its smallest cell, at chemical potentials midway between those of the film's equilibria with its two neighbouring solids. In rev-vdW-DF2's tests of this slab with Cl, CO and an adatom, a finer k-mesh than the energies' moved an energy of adsorption by up to 0.01 eV (1.1%), a wider cell (where the site was the same) by 0.006 eV (0.5%), and more held layers by 0.04 eV (3.5%), where the percentages are of those energies' mean size. The film is taken to be this form of the crystal, though it may grow in another, or be amorphous.", "method": "Plane-wave PAW DFT in our DFT code. rev-vdW-DF2 made the structures and vibrations, from starts that learned potentials proposed, and r²SCAN+rVV10, optB88-vdW and RPBE are single points on those structures. optB88-vdW is close kin to rev-vdW-DF2, so their agreement shows little. RPBE has no dispersion, so it binds large fragments too weakly, to the slab and to each other. A star marks what is adsorbed. Energies are electronic, with no zero-point energy unless they say so. PET-MAD ran with D3 dispersion. The slab is Ti24Si48, with its lowest 30 atoms held, in a cell of 1.36 nm² by 22.5 Å, with a dipole correction. Its k-mesh is 2×2 shifted for structures and 3×3 for energies, which are extrapolated from a Gaussian smearing of 0.2 eV. Each energy had a search for lower electronic states. rev-vdW-DF2's also tested for a magnet, and the other methods have spin only where it found one. In a bond or a structure the slab's atoms are marked (s) and the layer's (l), and z is from the slab's highest atom under the layer alone. Atoms count as bonded within 1.22 times the sum of their covalent radii plus 0.1 Å, and hollows of different stacking aren't told apart. Wavenumbers are with the slab held still, so by the reduced mass the stretch of a bond to one of its atoms is too low, by up to about half where that atom is much the lighter. The layer is held still too, so the stretch of a heavy atom's bond to one of its light atoms can be several times too low. The layer's copies are spectators, and whatever the equation names is added to them. Every structure has that same count, which stay whole on the slab but are arranged anew, and its energy is taken against the layer alone, as its own search arranged it, which needn't be the lowest way. What is added can squeeze the spectators into the rest of a small cell, which can cost more than on a wide face at this coverage. Only a metal atom that is added, bare or in a complex, may bond to spectators, and not if one of its ligands is their like. Any other bond to one counts as another species, and so as another step. Whether such a layer would form, or last at a process's temperature, isn't tested here.", "the_layer_alone_in_rev-vdW-DF2": {"copies_by_their_bonds": {"F to 1 Si and 1 Ti": 11, "F to 1 Si": 9, "F to 2 Ti": 1}, "it_rebuilds_the_face": "It moves atoms of the slab by up to about 1.7 Å."}, "known_errors": ["Against 9 binding energies of H, O and small molecules on Ru, Rh and Ir, derived from measurements, the mean absolute error was 0.33 eV (29% of the mean size) in rev-vdW-DF2, 0.49 (43%) in r²SCAN+rVV10, 0.33 (29%) in optB88-vdW and 0.29 (25%) in RPBE. In rev-vdW-DF2, all of them were too strong. RPBE's error is mostly that of NH₃ and two alkanes, which it binds too weakly or not at all. In rev-vdW-DF2, 7 differences between them of over 0.2 eV (0.61 on average) were 25% off, and 100% had the right sign. So rev-vdW-DF2 missed our pass mark (0.2 eV and 25%, with differences under 50% off and 85% right in sign). Trends between faces are barely tested. No measured case had a halogen, a precursor or a large ligand, or was on Mo or a compound.", "That check is of clean faces. Among spectators only two values were checked, water's binding among O on Ru and CO's barrier to burning among O on Rh (with 0.44 of a layer, against the measured 0.5), and the mean absolute error was 0.18 eV (20% of the mean size) in rev-vdW-DF2, 0.33 (37%) in r²SCAN+rVV10, 0.18 (21%) in optB88-vdW and 0.27 (30%) in RPBE. These are too few for a pass.", "A lower arrangement may exist. A fragment that is no step's reactant has seldom had such a start.", "Of 161 random states and tops on covered faces, a search twice as long from another seed found one lower by over 0.1 eV for 29 (18%), by 1.12 eV at most, and only a higher one for 25. It found one for 1 of the 2 that had none.", "In 14 random cases with no spin in the narrower cells, VASP's r²SCAN+rVV10 gave the saddles' heights over their two ends within 0.008 eV of this program's on average (1.0% of their mean size), and 0.04 eV at worst."], "search": "The learned potential PET-MAD relaxed 124 starts, and then 64 changes to the lowest. Some were set aside, as one of the slab's atoms left its site (14 starts). Another learned potential relaxed the lowest again. DFT relaxed 3 of the proposed structures.", "reaction": "Cl(g) → Cl*", "its_energy_eV": {"covered": {"r²SCAN+rVV10": -3.52, "optB88-vdW": -3.38, "RPBE": -2.76, "signs": "agree"}, "clean": {"rev-vdW-DF2": -3.3, "r²SCAN+rVV10": -3.32, "optB88-vdW": -3.25, "RPBE": -2.87}}, "rise_from_the_clean_face_eV": {"r²SCAN+rVV10": -0.2, "optB88-vdW": -0.13, "RPBE": 0.11, "signs": "differ, but only by RPBE's"}, "in_rev-vdW-DF2": {"bonded": "Cl to 1 Si", "bonded_on_the_clean_face": "Cl to 1 Si and 1 Ti", "bonds_to_the_slab_Å": {"Cl1–Si(s)": [2.09]}, "bader_charge_e": -0.69, "work_function_eV": {"the_layer_alone": 6.3, "with_it": 6.35}, "to_the_nearest_spectators_Å": ["Cl1–F(l) 2.86", "Cl1–F(l) 2.98", "Cl1–F(l) 3.07"], "structure_Å": "Cl1 0.00 0.00 0.84; Si(s) 1.05 1.16 -0.55; F(l) 2.36 1.53 0.34; F(l) 0.30 2.69 -0.41; F(l) -2.16 1.60 -0.64"}, "notes_on_the_results": {"doubts": ["Cl*, with the layer, moves an atom of the slab by about 2.15 Å, so it doesn't simply lie on the face as that was cut."]}, "run_times": ["a search for a fragment's layers with the learned potential PET-MAD (102 atoms): 4,499 s on 16 vCPUs (AMD EPYC).", "anneals by molecular dynamics, and relaxations with a learned potential, and not DFT (93 atoms): 82 s on one shared H100.", "relaxations with a learned potential, and not DFT, 2 runs (93 to 94 atoms): 1 to 4 s each on one shared H100.", "rev-vdW-DF2 relaxation of a slab in our DFT code, 8 runs (93 to 94 atoms): 66 to 148 s each on 16 vCPUs (AMD EPYC, Intel Xeon).", "rev-vdW-DF2 single point on a slab in our DFT code, with a search for lower electronic states, 5 runs (93 to 94 atoms): 23 to 313 s each on 16 vCPUs (AMD EPYC, Intel Xeon).", "a search for a fragment's poses with the learned potential PET-MAD (73 atoms): 40 s on 16 vCPUs (AMD EPYC).", "a search for a fragment's poses among spectators with the learned potential PET-MAD (94 atoms): 725 s on 16 vCPUs (AMD EPYC).", "r²SCAN+rVV10 single point on a slab in our DFT code, with a search for lower electronic states, 3 runs (93 to 94 atoms): 142 to 207 s each on 16 vCPUs (AMD EPYC).", "optB88-vdW single point on a slab in our DFT code, with a search for lower electronic states, 3 runs (93 to 94 atoms): 36 to 156 s each on 16 vCPUs (AMD EPYC, Intel Xeon).", "RPBE single point on a slab in our DFT code, with a search for lower electronic states, 3 runs (93 to 94 atoms): 32 to 95 s each on 16 vCPUs (AMD EPYC, Intel Xeon).", "rev-vdW-DF2 force constants of an adsorbate by finite differences in our DFT code (94 atoms): 78 s on 16 vCPUs (AMD EPYC)."]}